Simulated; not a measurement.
{"formula": "Rb7Au5O2", "space_group": "Immm", "property": "Seebeck coefficient against doping and temperature", "of": {"carriers": "electrons"}, "method": {"name": "Boltzmann equation at a constant relaxation time, on r²SCAN's bands with spin–orbit coupling", "program": "The DFT code and BoltzTraP2 26.3.1", "known_error": "In our tests on 18 doped crystals with gaps under 1 eV in r²SCAN, it missed 76 measured coefficients by 24 μV/K in the median, and nine in ten by under 100. Our checks add no k-points between the lines that a note describes, so a value can occasionally be off by several times what they show, above all where many bands cross near an edge, as in a supercell."}, "notes": ["Each mass is that of one parabolic band with as many electrons and the same conductivity or Seebeck coefficient. Those are of the electrons alone, and count the undoped crystal's own among them.", "The values without an axis are for grains of all orientations side by side.", "While one sign of carrier conducts, the coefficient depends on how the relaxation time changes with energy, and not on its length. The second set of values has scattering in proportion to the density of states, which in doped crystals missed measurements by more, nearly always falling short, and sometimes had the wrong sign.", "Doping only moves the Fermi level in the static crystal's bands, which is crude at 10²¹ per cm³. Phonon drag and polarons are left out, and whether the crystal can be so doped or so heated isn't calculated.", "The remaining notes are on the crystal's structure and ground state.", "In an intermetallic compound, boride, carbide or silicide of a transition metal, the gap in r²SCAN can be too wide as well as too narrow.", "With spin–orbit coupling a gap in r²SCAN is usually too narrow, so it needn't be nearer the real one than the gap without."], "caution": "Some of these results are doubtful; see the notes after them.", "structure": {"cell": {"a": 5.681, "b": 9.345, "c": 16.535}, "sites": [["Rb", "2a", 0, 0, 0], ["Rb", "4h", 0, 0.2108, 0.5], ["Rb", "8l", 0, 0.278, 0.1669], ["Au", "2d", 0.5, 0, 0.5], ["Au", "4i", 0, 0, 0.3079], ["Au", "4j", 0.5, 0, 0.1523], ["O", "4g", 0, 0.2849, 0]], "relaxed_in": "r²SCAN", "starting_structure": "a measured one from the Crystallography Open Database"}, "values": {"net_doping_per_cm3": [1e+18, 1e+19, 1e+20, 1e+21], "seebeck_coefficient_microvolt_per_K": {"300 K": [-384, -196, -64, -23], "600 K": [-481, -290, -133, -47], "900 K": [-432, -355, -189, -69]}, "seebeck_coefficient_with_scattering_by_density_of_states_microvolt_per_K": {"300 K": [-338, -153, -30, -5], "600 K": [-421, -228, -60, -8], "900 K": [-380, -273, -97, -10]}, "seebeck_coefficient_by_axis_microvolt_per_K": {"a": {"300 K": [-385, -196, -69, -14], "600 K": [-487, -299, -149, -37], "900 K": [-401, -367, -205, -65]}, "b": {"300 K": [-385, -197, -64, -33], "600 K": [-481, -289, -128, -58], "900 K": [-442, -353, -186, -78]}, "c": {"300 K": [-382, -193, -60, -10], "600 K": [-476, -283, -124, -27], "900 K": [-450, -344, -174, -46]}}, "conductivity_over_relaxation_time_1e18_per_ohm_m_s": {"300 K": [0.07, 0.69, 6.4, 43], "600 K": [0.067, 0.66, 6.1, 40], "900 K": [0.18, 0.63, 5.6, 38]}, "conductivity_over_relaxation_time_by_axis_1e18_per_ohm_m_s": {"a": {"300 K": [0.05, 0.49, 4.6, 41], "600 K": [0.049, 0.48, 4.7, 38], "900 K": [0.15, 0.5, 4.6, 35]}, "b": {"300 K": [0.11, 1.1, 10, 66], "600 K": [0.11, 1.1, 9.8, 64], "900 K": [0.29, 1.0, 8.9, 61]}, "c": {"300 K": [0.047, 0.46, 4.0, 21], "600 K": [0.044, 0.42, 3.8, 20], "900 K": [0.11, 0.39, 3.4, 18]}}, "undoped_seebeck_coefficient_microvolt_per_K": {"600 K": -575, "900 K": -435}, "undoped_seebeck_coefficient_with_scattering_by_density_of_states_microvolt_per_K": {"600 K": -592, "900 K": -396}, "undoped_seebeck_coefficient_by_axis_microvolt_per_K": {"a": {"600 K": -457, "900 K": -382}, "b": {"600 K": -605, "900 K": -450}, "c": {"600 K": -648, "900 K": -467}}, "undoped_conductivity_over_relaxation_time_1e18_per_ohm_m_s": {"600 K": 0.0093, "900 K": 0.15}, "undoped_conductivity_over_relaxation_time_by_axis_1e18_per_ohm_m_s": {"a": {"600 K": 0.0075, "900 K": 0.13}, "b": {"600 K": 0.015, "900 K": 0.24}, "c": {"600 K": 0.0058, "900 K": 0.091}}, "undoped_carriers_of_each_sign_per_cm3": {"600 K": 1.3e+17, "900 K": 2.4e+18}, "fermi_level_above_the_conduction_band_bottom_eV": {"300 K": [-0.05, 0.02, 0.17, 0.47], "600 K": [-0.16, -0.03, 0.15, 0.46], "900 K": [-0.21, -0.11, 0.11, 0.44]}, "conductivity_mass_in_electron_masses": {"300 K": [0.4, 0.41, 0.44, 0.66], "600 K": [0.43, 0.43, 0.46, 0.7], "900 K": [0.47, 0.47, 0.5, 0.75]}, "seebeck_mass_in_electron_masses": {"300 K": [0.43, 0.43, 0.47, 0.77], "600 K": [0.46, 0.47, 0.55, 0.78], "900 K": [0.55, 0.55, 0.63, 0.78]}, "highest_power_factor_over_relaxation_time_1e10_W_per_m_K2_s": {"300 K": 5.3, "600 K": 15, "900 K": 25}, "doping_at_that_power_factor_per_cm3": {"300 K": 4e+20, "600 K": 4e+20, "900 K": 4e+20}, "seebeck_coefficient_at_that_power_factor_microvolt_per_K": {"300 K": -49, "600 K": -87, "900 K": -119}, "with_a_coefficient_of_at_least_100_microvolt_per_K": {"highest_power_factor_over_relaxation_time_1e10_W_per_m_K2_s": {"300 K": 2.9, "600 K": 14}, "doping_at_that_power_factor_per_cm3": {"300 K": 3e+19, "600 K": 3e+20}, "seebeck_coefficient_at_that_power_factor_microvolt_per_K": {"300 K": -131, "600 K": -100}}, "gap_of_these_bands_eV": 0.71}, "ground_state": {"method": "r²SCAN", "program": "dft", "energy_above_hull_meV_per_atom": 4, "magnetic_order": "none"}, "notes_on_the_results": {"notes": ["The undoped crystal's own electrons and holes change the coefficient by 10 μV/K or more up to 10¹⁸ per cm³ at 900 K, and the second set's often at heavier doping and lower temperature too. Those values hang on the gap, and on giving electrons and holes the same relaxation time. r²SCAN usually makes a gap too narrow.", "The bands have a gap of 0.71 eV, against a gap of 0.83 eV without spin–orbit coupling.", "Within 0.3 eV of their bottom, the conduction bands have minima at the zone-boundary point k = (0, 0, 1) (one valley) and at a point near k = (0.43, 0, 0.99) (2 valleys, 0.26 eV higher). Here k is in the reciprocal axes of the conventional cell. Valleys with a barrier of under 15 meV between them count as one. Where two bands cross, the interpolation can make the crossing look like a valley.", "The sums count the calculated bands' states within 1.2 eV of the band edges, with BoltzTraP2's limit on the Fermi function's argument (fd._FD_XMAX) set to 60. For the second set, our script finds the mean squared velocity at each energy in bins of 0.005 meV, on up to eight randomly shifted k-meshes.", "BoltzTraP2 interpolated the bands from 232 k-points that symmetry leaves distinct, and misses further points near the edges by about 1 meV. The crystal's lattice planes lie up to 8.3 Å apart, so each k-point near a band edge was put on a line of 16 across the zone, at right angles to those planes. As a check, the sums were repeated with lines of half as many, and with a Fourier series that is smoother from one line to the next, each time with other random shifts. That changes the given tables of Seebeck coefficients and conductivities by 3% or less, with a coefficient's size taken as at least 86 μV/K and at most 500.", "The undoped values hang on the gap, and the coefficient above all on the assumption that electrons and holes have the same relaxation time. At 300 K so few carriers cross the gap that they aren't given.", "The highest power factor is sought among the dopings of 10¹⁷ to 10²¹ per cm³ that give the coefficient the carriers' own sign, and leave the Fermi level within 0.5 eV of the gap. At 300 and 600 K its coefficient is under 100 μV/K in size, so the carriers' own conduction of heat would leave a poor thermoelectric."]}, "run_times": {"this_property": ["r²SCAN+SOC single point with band energies, 3 runs (14 atoms, 45 k-points): from 26 s (bands at 33 k-points) to 43 s (bands at 76 k-points) on 16 vCPUs (AMD EPYC), summing to 96 s.", "r²SCAN+SOC single point with band energies (14 atoms, 45 k-points, bands at 144 k-points): 98 s on 16 vCPUs (Intel Xeon).", "BoltzTraP2, band interpolation and Boltzmann transport, 3 runs (14 atoms, 7 bands): from 8 s (232 irreducible k-points) to 12 s (172 irreducible k-points) on 4 vCPUs (AMD EPYC), summing to 29 s.", "BoltzTraP2, band interpolation and search for valleys (14 atoms, 7 bands, 94 irreducible k-points): 2 s on 4 vCPUs (Intel Xeon).", "Together these used 54 vCPU-minutes."]}}